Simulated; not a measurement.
{"formula": "C4H5BK2O7", "space_group": "P2_12_12_1", "property": "spin–orbit splittings at the band edges", "method": {"name": "r²SCAN with spin–orbit coupling", "program": "dft", "known_error": "In our tests on 11 semiconductors with no atom heavier than tellurium, r²SCAN's split-off energies were typically 5% under the measured ones (in Carrier and Wei, arXiv:cond-mat/0403409), while its gaps are usually too narrow, and its spin splittings have had only one test against measurement (Sakano et al., arXiv:1205.3005)."}, "notes": ["The bands, and so the gap, were made self-consistent with spin–orbit coupling, with no atom moved.", "Coordinates of k are in the reciprocal axes of the conventional cell.", "The remaining notes are on the crystal's structure and ground state.", "The gap in r²SCAN+rVV10 is typically 20 to 30% too narrow, by our tests."], "structure": {"cell": {"a": 6.371, "b": 10.253, "c": 13.011}, "sites": [["K", "4a", 0.0457, 0.128, 0.4188], ["K", "4a", 0.204, 0.4607, 0.8052], ["H", "4a", 0.0231, 0.3077, 0.2061], ["H", "4a", 0.1267, 0.2453, 0.9758], ["H", "4a", 0.0846, 0.2212, 0.6395], ["H", "4a", 0.1939, 0.0339, 0.0425], ["H", "4a", 0.2141, 0.0805, 0.2092], ["B", "4a", 0.2011, 0.886, 0.213], ["C", "4a", 0.0274, 0.1649, 0.9522], ["C", "4a", 0.0651, 0.0457, 0.9885], ["C", "4a", 0.0516, 0.4232, 0.5365], ["C", "4a", 0.1441, 0.7009, 0.6196], ["O", "4a", 0.0025, 0.3676, 0.6198], ["O", "4a", 0.0971, 0.7785, 0.25], ["O", "4a", 0.1344, 0.8155, 0.6545], ["O", "4a", 0.1292, 0.0077, 0.2382], ["O", "4a", 0.1291, 0.1282, 0.6493], ["O", "4a", 0.1779, 0.38, 0.4706], ["O", "4a", 0.2129, 0.3809, 0.1399]], "relaxed_in": "r²SCAN+rVV10", "starting_structure": "a measured one from the Crystallography Open Database"}, "values": {"r²SCAN_gap_without_the_coupling_eV": 4.17, "r²SCAN_gap_with_the_coupling_eV": 4.17, "valence_top_at": "Γ", "conduction_bottom_at": "near k = (0.42, 0.33, 0)", "valence_spin_splitting_meV": 0, "valence_spin_splitting_coefficient_α_eV_Å": "under 0.05", "conduction_spin_splitting_meV": 0}, "ground_state": {"method": "r²SCAN+rVV10", "program": "dft", "energy_above_hull_meV_per_atom": 106, "magnetic_order": "none"}, "notes_on_the_results": {"notes": ["Without the coupling, neither edge is a threefold level that lies clear of the other bands, so no split-off energy is given.", "Spins at the valence edge: the band's two branches lie within 1 meV of each other. Near Γ they have no splitting that is linear in k, or one with a coefficient under 0.05 eV Å.", "Spins at the conduction edge: the band's two branches lie within 1 meV of each other. The edge lies 0.131 Å⁻¹ from the zone-boundary point k = (0.5, 0.5, 0), where time reversal makes them meet, and 1.7 meV lower than the band there. That is more than the splitting, so the edge has been moved by something else, and no linear coefficient describes it."]}, "run_times": {"this_property": ["r²SCAN single point, 2 runs (76 atoms): 14 s (12 k-points) and 32 s (54 k-points) on 16 vCPUs (AMD EPYC).", "r²SCAN single point with band energies, 2 runs (76 atoms, 12 k-points): 22 s (bands at 14 k-points) and 38 s (bands at 40 k-points) on 16 vCPUs (AMD EPYC).", "r²SCAN+SOC single point with band energies (76 atoms, 12 k-points, with a search for the band edges over many further k-points): 12 min on 16 vCPUs (AMD EPYC).", "Together these used 3.6 vCPU-hours."]}}